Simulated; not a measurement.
{"fragment": "Al(CH3CH(CH2)CH3)3", "formula": "AlC12H27", "covered_by": "N(CH3)2*, 7 in the cell, or 3.4 a nm²", "abbreviations": {"CH3CH(CH2)CH3": "isobutyl, C4H9"}, "face": "Al₃Sc(111)", "about": "Part of a network of reactions for the thermal atomic layer deposition of Al3Sc on itself. The slab was cut from the crystal at rev-vdW-DF2's lattice (a = 4.094 Å), and is 7.3 Å thick, with its lowest 50% of atoms held and Al and Sc outermost. In rev-vdW-DF2 it had the lowest surface energy of 9 endings of 5 low-index faces that aren't polar, each in its smallest cell, at chemical potentials midway between those of the film's equilibria with its two neighbouring solids. In rev-vdW-DF2's tests of this slab with Cl, CO and an adatom, a finer k-mesh than the energies' moved an energy of adsorption by up to 0.03 eV (2.3%), a wider cell (where the site was the same) by 0.04 eV (2.8%), and more held layers by 0.11 eV (7.6%), where the percentages are of those energies' mean size.", "method": "Plane-wave PAW DFT in our DFT code. rev-vdW-DF2 made the structures and vibrations, from starts that learned potentials proposed, and r²SCAN+rVV10, optB88-vdW and RPBE are single points on those structures. optB88-vdW is close kin to rev-vdW-DF2, so their agreement shows little. RPBE has no dispersion, so it binds large fragments too weakly, to the slab and to each other. A star marks what is adsorbed. Energies are electronic, with no zero-point energy unless they say so. PET-MAD ran with D3 dispersion. The slab is Al84Sc28, with its lowest 56 atoms held, in a cell of 2.03 nm² by 30 Å, with a dipole correction. Its k-mesh is 2×2 shifted for structures and 2×2 shifted for energies, which are extrapolated from a Gaussian smearing of 0.2 eV. Each energy had a search for lower electronic states. rev-vdW-DF2's also tested for a magnet, and the other methods have spin only where it found one. In a bond or a structure the slab's atoms are marked (s) and the layer's (l), and z is from the slab's highest atom under the layer alone. Atoms count as bonded within 1.22 times the sum of their covalent radii plus 0.1 Å, and hollows of different stacking aren't told apart. Wavenumbers are with the slab held still, so by the reduced mass the stretch of a bond to one of its atoms is too low, by up to about half where that atom is much the lighter. The layer is held still too, so the stretch of a heavy atom's bond to one of its light atoms can be several times too low. The layer's copies are spectators, and whatever the equation names is added to them. Every structure has that same count, which stay whole on the slab but are arranged anew, and its energy is taken against the layer alone, as its own search arranged it, which needn't be the lowest way. What is added can squeeze the spectators into the rest of a small cell, which can cost more than on a wide face at this coverage. Only a metal atom that is added, bare or in a complex, may bond to spectators, and not if one of its ligands is their like. Any other bond to one counts as another species, and so as another step. Whether such a layer would form, or last at a process's temperature, isn't tested here.", "the_layer_alone_in_rev-vdW-DF2": {"copies_by_their_bonds": {"N to 1 Al and 1 Sc": 7}}, "known_errors": ["Against 9 binding energies of H, O and small molecules on Ru, Rh and Ir, derived from measurements, the mean absolute error was 0.33 eV (29% of the mean size) in rev-vdW-DF2, 0.49 (43%) in r²SCAN+rVV10, 0.33 (29%) in optB88-vdW and 0.29 (25%) in RPBE. In rev-vdW-DF2, all of them were too strong. RPBE's error is mostly that of NH₃ and two alkanes, which it binds too weakly or not at all. In rev-vdW-DF2, 7 differences between them of over 0.2 eV (0.61 on average) were 25% off, and 100% had the right sign. So rev-vdW-DF2 missed our pass mark (0.2 eV and 25%, with differences under 50% off and 85% right in sign). Trends between faces are barely tested. No measured case had a halogen, a precursor or a large ligand, or was on Mo or a compound.", "In all 26 whole reactions that were checked against tabulated enthalpies (of metal halides, carbonyls and RuO₄), all four methods put the way from the gaseous precursor to the film too far uphill, by a mean 1.6 to 1.9 eV a molecule (47% to 57% of the mean size). Their spread doesn't show this error, and how it's shared among the steps is unknown.", "That check is of clean faces. Among spectators only two values were checked, water's binding among O on Ru and CO's barrier to burning among O on Rh (with 0.44 of a layer, against the measured 0.5), and the mean absolute error was 0.18 eV (20% of the mean size) in rev-vdW-DF2, 0.33 (37%) in r²SCAN+rVV10, 0.18 (21%) in optB88-vdW and 0.27 (30%) in RPBE. These are too few for a pass.", "A lower arrangement may exist. A fragment that is no step's reactant has seldom had such a start.", "Of 161 random states and tops on covered faces, a search twice as long from another seed found one lower by over 0.1 eV for 29 (18%), by 1.12 eV at most, and only a higher one for 25. It found one for 1 of the 2 that had none.", "In 14 random cases with no spin in the narrower cells, VASP's r²SCAN+rVV10 gave the saddles' heights over their two ends within 0.008 eV of this program's on average (1.0% of their mean size), and 0.04 eV at worst."], "search": "The learned potential PET-MAD relaxed 56 starts, and then 72 changes to the lowest. The starts brought the free molecule down onto the layer or into a hole in it, or took its poses from the clean face, so a lower form may lie behind a barrier. Some were set aside, as one of the slab's atoms left its site (1 start). Another learned potential relaxed the lowest again. DFT relaxed 4 of the proposed structures.", "reaction": "Al(CH3CH(CH2)CH3)3(g) → Al(CH3CH(CH2)CH3)3*", "its_energy_eV": {"covered": {"rev-vdW-DF2": -0.46, "r²SCAN+rVV10": -0.48, "optB88-vdW": -0.73, "RPBE": 0.47, "range": "1.20 eV, 224% of their mean size (0.27 eV without RPBE)", "signs": "differ, but only by RPBE's"}, "clean": {"rev-vdW-DF2": -1.57, "r²SCAN+rVV10": -1.59, "optB88-vdW": -1.68, "RPBE": 0.37}}, "rise_from_the_clean_face_eV": {"rev-vdW-DF2": 1.11, "r²SCAN+rVV10": 1.11, "optB88-vdW": 0.95, "RPBE": 0.1, "range": "1.01 eV, 124% of their mean size (0.16 eV without RPBE)", "signs": "agree"}, "entrance": "PET-MAD pressed the molecule through the layer onto the slab and lifted it off in several ways, and DFT relaxed only the highest point of the lowest one or two, with the height of its centre held and springs that keep its bonds from stretching far, which can raise it. A point whose layer then moved by over 0.8 Å is passed over, so the easiest way in may be lower. It lay 5.7 Å from the slab, and at 0.84 eV against the free molecule in rev-vdW-DF2. It was still 1.7 Å above the layer there, so that energy probably comes from bending the molecule or rearranging the layer, which weren't told apart. It may be a real cost of getting ready to bind, or may be the search's. The layer moved by up to 0.5 Å in that relaxation, so a point further in may lie higher.", "in_rev-vdW-DF2": {"bonded": "it lies clear of the slab", "bonded_on_the_clean_face": "Al to 1 Al and 1 Sc; C to 1 Sc; H to 1 Sc", "bonds_to_the_slab_Å": "none, and the nearest contact is 4.49 Å", "own_bonds_Å": {"Al1–C2": 2.0, "C2–C5": 1.54, "C5–C7": 1.53, "C5–C11": 1.53, "Al1–C15": 1.99, "C15–C18": 1.54, "C18–C20": 1.53, "C18–C24": 1.53, "Al1–C28": 1.99, "C28–C31": 1.54, "C31–C33": 1.53, "C31–C37": 1.53}, "bader_charge_e": -0.01, "bader_charges_e": {"Al1": 2.21, "C2": -0.67, "C5": 0.09, "C7": 0.02, "C11": 0.02, "C15": -0.67, "C18": 0.09, "C20": 0.02, "C24": 0.02, "C28": -0.69, "C31": 0.09, "C33": 0.02, "C37": 0.02}, "work_function_eV": {"the_layer_alone": 3.23, "with_it": 3.24}, "wavenumbers_cm-1": "22 30 32 41 46 50 52 60 62 69 73 85 100 110 127 160 181 227 239 250 256 265 273 277 344 350 353 365 368 370 409 477 482 517 573 596 627 680 717 787 789 793 896 897 898 937 939 941 942 943 951 992 994 1000 1005 1010 1016 1154 1155 1159 1162 1164 1169 1185 1188 1189 1291 1293 1298 1318 1321 1321 1346 1349 1351 1362 1367 1368 1387 1395 1397 1425 1428 1433 1438 1439 1440 1443 1445 1449 1454 1456 1458 2850 2863 2866 2874 2901 2905 2908 2909 2910 2917 2922 2925 2938 2942 2943 2969 2973 2974 2980 2983 2995 2997 2998 3000 3002 3002 3011", "to_the_nearest_spectators_Å": ["H30–H(l) 2.23", "H29–H(l) 2.29", "H21–H(l) 2.36"], "structure_Å": "Al1 0.00 0.00 6.10; C2 -1.26 -1.49 5.66; H3 -0.69 -2.44 5.70; H4 -1.59 -1.37 4.61; C5 -2.50 -1.61 6.57; H6 -3.10 -2.48 6.23; C7 -2.11 -1.87 8.02; H8 -2.99 -2.04 8.66; H9 -1.45 -2.75 8.11; H10 -1.56 -1.01 8.45; C11 -3.40 -0.38 6.47; H12 -4.32 -0.51 7.07; H13 -3.70 -0.17 5.43; H14 -2.89 0.52 6.85; C15 1.52 -0.35 7.34; H16 1.15 -1.04 8.12; H17 1.79 0.58 7.87; C18 2.80 -0.96 6.72; H19 3.55 -1.09 7.52; C20 3.40 -0.04 5.66; H21 2.70 0.11 4.81; H22 4.33 -0.47 5.24; H23 3.64 0.95 6.07; C24 2.52 -2.35 6.13; H25 2.10 -3.03 6.88; H26 1.81 -2.29 5.29; H27 3.45 -2.81 5.74; C28 -0.36 1.74 5.21; H29 -1.43 1.72 4.94; H30 0.17 1.70 4.23; C31 -0.05 3.09 5.89; H32 -0.38 3.90 5.21; C33 1.44 3.30 6.15; H34 2.03 3.18 5.24; H35 1.82 2.58 6.90; H36 1.63 4.32 6.54; C37 -0.86 3.23 7.19; H38 -0.70 4.21 7.66; H39 -1.94 3.12 7.00; H40 -0.55 2.46 7.92; H(l) 2.06 1.83 3.06; H(l) -1.77 0.50 3.04; H(l) 1.82 -0.96 2.91"}, "notes": ["Al(CH3CH(CH2)CH3)3* is bound differently on the clean face (Al to 1 Al and 1 Sc; C to 1 Sc; H to 1 Sc), so the two faces' values are of unlike states."], "run_times": ["a search for a fragment's layers with the learned potential PET-MAD (301 atoms): 11,003 s on 16 vCPUs (Intel Xeon).", "anneals by molecular dynamics, and relaxations with a learned potential, and not DFT (175 atoms): 106 s on one shared H100.", "relaxations with a learned potential, and not DFT, 2 runs (175 to 215 atoms): 2 to 3 s each on one shared H100.", "rev-vdW-DF2 relaxation of a slab in our DFT code, 8 runs (175 to 215 atoms): 156 to 1,516 s each on 16 vCPUs (AMD EPYC, Intel Xeon).", "rev-vdW-DF2 single point on a slab in our DFT code, with a search for lower electronic states, 7 runs (175 to 215 atoms): 154 to 978 s each on 16 vCPUs (AMD EPYC, Intel Xeon).", "a search for a fragment's poses with the learned potential PET-MAD (152 atoms): 2,147 s on 16 vCPUs (Intel Xeon).", "a search for a fragment's poses among spectators with the learned potential PET-MAD (215 atoms): 3,787 s on 16 vCPUs (AMD EPYC).", "r²SCAN+rVV10 single point on a slab in our DFT code, with a search for lower electronic states, 4 runs (175 to 215 atoms): 162 to 412 s each on 16 vCPUs (AMD EPYC, Intel Xeon).", "optB88-vdW single point on a slab in our DFT code, with a search for lower electronic states, 4 runs (175 to 215 atoms): 53 to 81 s each on 16 vCPUs (AMD EPYC).", "RPBE single point on a slab in our DFT code, with a search for lower electronic states, 4 runs (175 to 215 atoms): 43 to 55 s each on 16 vCPUs (AMD EPYC).", "rev-vdW-DF2 force constants of an adsorbate by finite differences in our DFT code, 7 runs (215 atoms): 1,236 to 3,318 s each on 16 vCPUs (AMD EPYC, Intel Xeon).", "rev-vdW-DF2 relaxation with a molecule's height held in our DFT code, with the learned potential PET-MAD choosing the steps, 2 runs (215 atoms): 796 to 931 s each on 16 vCPUs (Intel Xeon)."]}